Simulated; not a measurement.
{"film": "Rh", "face": "Rh(111)", "precursor": "Rh(CH2CHCHCH2)Cp", "co_reactants": ["CH3CH2OH"], "abbreviations": {"CpH": "cyclopentadiene, C5H6", "Cp": "cyclopentadienyl, C5H5"}, "about": "A calculated cycle of thermal atomic layer deposition (ALD), in growth on one face of the film itself, so it says nothing of nucleation on another material. Its values are calculated, and use a measurement only where they say so. The precursor and the process may never have been tried, and volatility wasn't calculated. * marks an adsorbed species, (g) a gas and (s) a solid. Formulas show which atoms are joined, and no multiple bonds.", "caveat": "In rev-vdW-DF2's tests of this slab with Cl, CO and an adatom, a finer k-mesh than the energies' moved an energy of adsorption by up to 0.01 eV (0.6%), a wider cell (where the site was the same) by 0.04 eV (2.1%), and more held layers by 0.06 eV (3.0%), where the percentages are of those energies' mean size. The clean slab has no moment in rev-vdW-DF2, but r²SCAN+rVV10 has a magnetic state that is 3 meV an atom lower, which isn't used.", "series": ["Thermal ALD on Rh(111) with CH3CH2OH, in which the metal's precursor changes", "Thermal ALD on Rh(111) from Rh(CH2CHCHCH2)Cp, in which the co-reactant changes", "Thermal ALD from Rh(CH2CHCHCH2)Cp and CH3CH2OH, in which the film or its face changes"], "conditions": "Rh(CH2CHCHCH2)Cp at 10 Pa for 2 s, then CH3CH2OH at 100 Pa for 10 s, each followed by 5 s in vacuum.", "method": {"slab": "The slab was cut from the crystal at rev-vdW-DF2's lattice (a = 3.811 Å), and is 6.6 Å thick, with its lowest 50% of atoms held.", "dft": "Plane-wave PAW DFT in our DFT code. Each adsorbed fragment and each step was calculated alone on a slab about 11 to 14 Å wide. Learned potentials proposed poses and paths, and rev-vdW-DF2 gave the structures and the adsorbates' harmonic vibrations. r²SCAN+rVV10, optB88-vdW and RPBE are single points on those. optB88-vdW is close kin to rev-vdW-DF2, so their agreement shows little. RPBE has no dispersion, and can leave a molecule unbound on those structures, which acts as a false barrier to its landing, so its kinetics means little for bulky precursors.", "network": "The steps were listed by rule: the loss of each ligand, the scissions of small fragments, chosen transfers of H and of ligands, and the ways to volatile products. A step outside that list may be faster. A metal complex or silane that any of our cycles doses is taken only in the pose in which it lands, even where a step makes it on the face. Some have a form that is lower by 0.2 to about 2 eV, so such a step can be far too slow. A larger ligand breaks down only by the one or two routes that a rough search with the learned potential PET-MAD found easiest, and takes H in one order. That choice matters: for one Ru precursor, adding other cycles' carbon fragments cut the growth 7 to 600 times, and the precursor's own deposition thousands of times.", "rates": "Harmonic transition-state theory, on the adsorbates' own modes less a saddle's lowest, with those under 50 cm⁻¹ raised to that, and ideal gases with their full entropy. There's no tunnelling, and equivalent paths count once. Diffusion and a molecule's landing in its adsorbed state are assumed to have no barrier. An atom joins or leaves a solid, with no barrier, as a bare adatom. On a flat face a lone one usually lies well above the solid, so the last ligand may leave more easily at a real step or island. A metal atom can also do so with one of the face's O, as at a kink, and in a further run with one halogen. Either can give etching, which may or may not be real. Where DFT's layers of a compound film's own elements, or of Al or Zn, gather into islands, atoms also pass straight between those and the solids, which can speed etching as well as growth, though a step's values are a lone adatom's. Other atoms first have to leave theirs.", "simulation": "Our own mean-field rate equations, with 15 sites a nm² and nothing fitted to measurements, ran from the clean face for up to 100 cycles. Residues can go on building up for thousands, so even a growth that isn't marked as still changing may later fall, or stop. By-products never return, one with a metal, Si or B but no C or H leaves no faster than its vapour pressure in that functional allows (where it isn't also a reactant, and the calculated solids and 100 Pa of O2 can make it up; RPBE's is often many powers of ten above the others', and can give false etching), and the face keeps its structure. In a cycle, residues stay on top and block the face, and a solid that their chemical potentials favour is only noted. The precursor was also run by itself, on the steps that all its cycles on this face share, and once more with its metal's carbides, nitrides, oxides and phosphides free to grow and one atomic layer of the film within reach. Any carbon of its own can also become graphite, with no barrier, in a third such run, and in no other. In those three its own O, and its N except on a nitride, are crowded as its other fragments are. No other solid has a surface of its own, so the model can miss the growth of an oxide that ends a real window. The cycles ended sooner only where they repeated exactly, or were very slow to integrate. Any others are marked as still changing if their deposit varied by over 5% plus 0.005 atoms a nm² in the last 30, unless they swing. A swing's mean can depend on the time steps. Bare foreign adatoms that are under 1e-20 a site name no solid, unless the face also holds islands of them, or bare carbon chains.", "crowding": "A fragment's binding weakens as in DFT's layers of it, or of one with the same two or more atoms other than H, and steeply beyond the densest, which a small cell can make too sharp for a large ligand. Any other, and NH3, is raised by the layer's spreading pressure times its van der Waals footprint, and if it's volatile by at most its binding. Any attraction in DFT's layers is left out, unless single atoms gather into islands. A gas with a calculated vapour pressure counts as volatile above 1e-4 Pa, a sharp switch that can itself start or stop the growth. Only this cycle's own layers lend their curves, so another cycle on this face may crowd the same fragment differently. A molecule that may lie on top of the layer takes almost no room, so one that evaporates slowly can pile up past a layer. A metal complex's saddle is raised as its reactants are, and any other by the mean of its two sides. There are no hydrogen bonds between unlike species, so NH3 and H2O are hindered too much. In 5678 of our rev-vdW-DF2 calculations of a fragment or a saddle in a layer of another, made after this rule was chosen, the mean rise was 0.52 eV, and 0.80 eV by this rule, whose mean error was 0.50 eV (77% of the rises' mean size). 40% of those layers were of O, CO, Cl or F, and 75% on pure metals. A full layer can jam, since a step's products need their whole size in it, which can give a false lack of growth. Growth can be very sensitive to those sizes: making one residue 7% smaller cut one cycle's a hundredfold, and giving fragments that differ only in H their own sizes, in place of one, moved some onsets by over 200 K, in several functionals alike. The model also assumes that H crowds only H, that bare metal atoms crowd only each other, that a co-reactant's own O, N, halogen, Si, B, Al or Zn species crowd only each other (but for O beside a halide or oxide precursor), and that all the rest crowd each other. In DFT's layers those groups do crowd each other. The assumption stands in for a real layer's defects and for reactions on top of it, so the groups' amounts can add up to more than a real face holds. One further run has a single group. Where a layer was calculated in two cells, and its lone fragment binds more strongly in the wider one than in the narrower, that gain counts as part of the crowding here, also for the fragments that take its curve, and so isn't in the printed steps."}, "checks_against_measurements": ["This model missed our pass mark against published processes (70% of each outcome right, and temperatures within 50 K, better than guessing their median and 75% in order). So did an earlier version, whose cases guided its changes. It ran at its own doses, on flat faces, and is fitted to no case, but wasn't built blind to any. Growth counted, self-limited or not, at any temperature that the paper tried, unless one foreign solid stayed favoured. The figures are rev-vdW-DF2's. Its new cases are too few for a pass. Of 6 processes that grew the metal, it grew it in 3, but all of those are just old cases with one more dose. In 6 that grew an oxide or a nitride, it grew no metal, but nothing else either. For 7 precursors, its temperatures of decomposition were a mean 219 K from the published ones (42% of the absolute temperature; +162 K with its sign), or 120 K (23%; +40 K) if their carbon can become graphite, against 85 K for guessing their median. Many of the published ones are only upper bounds, and one is disputed. On the old cases, which are no test of the changes, it grew the metal in 19 of the 24 that did (RPBE in 4, and rev-vdW-DF2 in 2 if every adsorbate crowds every other), and wrongly in 3 of the 11 that didn't. It was off by 78 K (16%; +58 K) in 18 lowest reported temperatures of growth, against 47 K for guessing, and by 267 K (50%; +255 K) in 8 of decomposition, or 126 K (24%; +37 K) with graphite, against 86 K. Temperatures outside 50 to 650 °C count as those ends, and without graphite 9 of the 15 precursors didn't decompose below 650 °C. Most of the processes that grew the metal burn the ligands of Ru, Rh or Ir, and none confirms the model's growth from a chloride, or of a silicide or an aluminide.", "Against the tabulated enthalpies of 26 whole reactions of 12 precursors (halides, carbonyls and RuO₄), for each molecule of precursor, the mean absolute error was 1.57 eV (47% of the mean size) in rev-vdW-DF2, 1.59 (47%) in r²SCAN+rVV10, 1.94 (57%) in optB88-vdW and 1.76 (52%) in RPBE. Every one was too far uphill in every method, so the methods' spread doesn't show this error. VASP repeated three of them in all but RPBE, and was a further 0.05 to 0.36 eV uphill (2% to 13% of the error). In rev-vdW-DF2, 93 differences between them of over 0.3 eV (5.1 on average) were 15% off, and 95% had the right sign. So rev-vdW-DF2 missed our pass mark (0.5 eV and 15%). For 3 that burn two precursors' ligands, the mean absolute error was 5.53 eV (8.9% of the mean size) in rev-vdW-DF2, 4.46 (7.1%) in r²SCAN+rVV10, 5.67 (9.1%) in optB88-vdW and 4.88 (7.8%) in RPBE. So rev-vdW-DF2 missed our pass mark (the same).", "Against 15 barriers of small molecules on Ru, Rh, Ir and NiAl, derived from measurements (three are those of functionals that match molecular beams, one of them RPBE), the mean absolute error was 0.41 eV (46% of the mean size) in rev-vdW-DF2, 0.50 (55%) in r²SCAN+rVV10, 0.35 (39%) in optB88-vdW and 0.16 (18%) in RPBE. On average rev-vdW-DF2 put the 7 from the gas 0.56 eV (77%) too low, the 5 splittings on the surface 0.29 eV (31%) too low and the 3 recombinations 0.28 eV (22%) too high. In rev-vdW-DF2, 29 differences between them of over 0.2 eV (0.87 on average) were 58% off, and 86% had the right sign. So rev-vdW-DF2 missed our pass mark (0.2 eV and 25%, with differences under 50% off and 85% right in sign). RPBE met it. Trends between faces are barely tested. No measured case had a halogen, a precursor or a large ligand, or was on Mo or a silicide.", "Against 9 binding energies of H, O and small molecules on Ru, Rh and Ir, derived from measurements, the mean absolute error was 0.33 eV (29% of the mean size) in rev-vdW-DF2, 0.49 (43%) in r²SCAN+rVV10, 0.33 (29%) in optB88-vdW and 0.29 (25%) in RPBE. In rev-vdW-DF2, all of them were too strong. RPBE's error is mostly that of NH₃ and two alkanes, which it binds too weakly or not at all. In rev-vdW-DF2, 7 differences between them of over 0.2 eV (0.61 on average) were 25% off, and 100% had the right sign. So rev-vdW-DF2 missed our pass mark (0.2 eV and 25%, with differences under 50% off and 85% right in sign). Trends between faces are barely tested. No measured case had a halogen, a precursor or a large ligand, or was on Mo or a compound."], "this_network": {"fragments": 86, "steps": {"with a saddle": 123, "with no saddle on their lowest proposed path": 1, "with an estimated top": 1}, "layers": 13}, "how_steps_are_given": "Each functional's list is the reaction energy and the barrier (electronic, in eV), and log10 of the rate constant per second at 200, 300 and 400 °C. All are for the bare face, and count from reactants that lie apart, so crowding changes them. A rate is the constant times each reactant's coverage, and a landing's is for one site at its dose's pressure. The bonds and the prefactor are rev-vdW-DF2's, and the prefactor goes with the electronic barrier at 300 °C. The lists of fastest steps rank only scissions, chosen transfers and desorption, and not additions or most other reverse steps, which may be faster.", "cycle": {"simulation": "rev-vdW-DF2's at 400 °C", "outcome": "no growth of Rh, with solid C favoured", "route": "A closed route for one unit of film, which doesn't run at any useful rate. It's pieced together from the commonest steps in any of that simulation's cycles, with a preference for taking up a co-reactant and for ordinary by-products.", "net": {"reaction": "Rh(CH2CHCHCH2)Cp(g) + 1/4 CH3CH2OH(g) → Rh(s) + CpH(g) + CH2CHCHCH2(g) + 1/4 CH2CO(g)", "electronic energy, and free energy at 200, 300 and 400 °C with each gas at 1 bar, in eV": {"rev-vdW-DF2": [0.42, -0.54, -0.72, -0.9], "r²SCAN+rVV10": [0.6, -0.36, -0.54, -0.72], "optB88-vdW": [0.31, -0.65, -0.84, -1.02], "RPBE": [0.3, -0.66, -0.85, -1.03]}, "agreement": "The functionals agree on the sign at 300 °C, where they differ by up to 0.31 eV, or 42% of its mean size.", "by_other_methods": {"about": "Enthalpy at 298 K, partly from measurement. The gases and the solid's free atoms are in each method, in Gaussians, with rev-vdW-DF2's vibrations. The atoms condense by their elements' measured enthalpies of sublimation (CRC Handbook, 2000), and a compound forms from its elements in rev-vdW-DF2. It has no spin–orbit coupling, whose lowering of a heavy atom would put deposition further downhill. No rate or simulation uses it. Against the tabulated enthalpies of 12 reductions of gaseous halides and oxides by H₂, the mean absolute error was 0.46 eV (20% of the mean size) in ωB97M-V, 0.55 (23%) in ωB97M(2) and 0.35 (15%) in CCSD(T). So ωB97M-V missed our pass mark (0.5 eV and 15%). On the 26 reactions by which the slabs' methods were checked, the mean absolute error was 0.72 eV (21% of the mean size) in ωB97M-V, 0.85 (25%) in ωB97M(2) and 0.32 (9.4%) in CCSD(T). On the 3 that burn ligands, the mean absolute error was 1.68 eV (2.7% of the mean size) in ωB97M-V, 1.68 (2.7%) in ωB97M(2) and 0.32 (2.1%) in CCSD(T) (on the 1 that gave a value). No scored case had Rh or Ir.", "enthalpy_at_25_°C_eV": {"CCSD(T)": 0.47, "ωB97M-V": 0.0, "ωB97M(2)": 0.75}}}, "doses": [{"dose": "Rh(CH2CHCHCH2)Cp", "sum": "Rh(CH2CHCHCH2)Cp(g) + 1/2 CCHCHC* → Rh(s) + CpH(g) + CH2CHCHCH2(g) + C2*", "steps": [{"step": "Rh(CH2CHCHCH2)Cp(g) → Rh(CH2CHCHCH2)(Cp)*", "rev-vdW-DF2": [-2.83, 0.0, 3.7, 3.7, 3.7], "r²SCAN+rVV10": [-3.29, 0.0, 3.7, 3.7, 3.7], "optB88-vdW": [-2.8, 0.0, 3.7, 3.7, 3.7], "RPBE": [-0.57, 0.0, 3.7, 3.7, 3.5]}, {"step": "Rh(CH2CHCHCH2)(Cp)* → Rh(CH2CHCHCH2)* + (Cp)*", "rev-vdW-DF2": [-0.59, 0.0, 12.3, 12.3, 12.3], "r²SCAN+rVV10": [-0.69, 0.0, 12.3, 12.3, 12.3], "optB88-vdW": [-0.6, 0.0, 12.5, 12.5, 12.4], "RPBE": [-0.5, 0.0, 12.6, 12.6, 12.5], "bonds_at_the_saddle": "Rh–C 2.68 Å", "log10_prefactor": 12.3}, {"step": "Rh(CH2CHCHCH2)* → Rh* + CH2CHCHCH2*", "rev-vdW-DF2": [0.13, 0.41, 8.3, 9.0, 9.4], "r²SCAN+rVV10": [0.11, 0.41, 8.3, 8.9, 9.4], "optB88-vdW": [0.14, 0.45, 7.9, 8.6, 9.1], "RPBE": [0.28, 0.66, 5.6, 6.7, 7.5], "bonds_at_the_saddle": "Rh–C 2.43 Å", "log10_prefactor": 12.5}, {"step": "CH2CHCHCH2* → CH2CHCHCH2(g)", "rev-vdW-DF2": [2.32, 2.32, -6.1, -2.0, 1.0], "r²SCAN+rVV10": [2.73, 2.73, -10.5, -5.5, -2.1], "optB88-vdW": [2.23, 2.23, -5.2, -1.1, 1.7], "RPBE": [0.99, 0.99, 8.0, 9.7, 10.9], "log10_prefactor": 18.4}, {"step": "CCHCHC* → CHCHC* + C*", "times": "1/2", "rev-vdW-DF2": [0.54, 1.53, -2.7, 0.0, 2.0], "r²SCAN+rVV10": [0.39, 1.54, -2.8, 0.0, 1.9], "optB88-vdW": [0.56, 1.56, -3.1, -0.3, 1.7], "RPBE": [0.59, 1.58, -3.3, -0.4, 1.6], "bonds_at_the_saddle": "C–C 2.08 Å", "log10_prefactor": 13.5}, {"step": "CHCHC* → CHC* + CH*", "times": "1/2", "rev-vdW-DF2": [-0.07, 1.14, 2.0, 4.1, 5.5], "r²SCAN+rVV10": [-0.16, 1.19, 1.5, 3.6, 5.1], "optB88-vdW": [0.0, 1.17, 1.7, 3.8, 5.2], "RPBE": [-0.01, 1.18, 1.6, 3.7, 5.2], "bonds_at_the_saddle": "C–C 2.00 Å", "log10_prefactor": 14.1}, {"step": "CHC* → C2* + H*", "times": "1/2", "rev-vdW-DF2": [0.56, 1.32, 0.6, 2.9, 4.5], "r²SCAN+rVV10": [0.49, 1.31, 0.7, 2.9, 4.5], "optB88-vdW": [0.6, 1.36, 0.2, 2.6, 4.2], "RPBE": [0.59, 1.35, 0.3, 2.6, 4.2], "bonds_at_the_saddle": "C–H 1.63 Å", "log10_prefactor": 14.5}, {"step": "CH* → C* + H*", "times": "1/2", "rev-vdW-DF2": [0.28, 1.03, 3.5, 5.2, 6.4], "r²SCAN+rVV10": [0.17, 0.98, 3.9, 5.6, 6.8], "optB88-vdW": [0.35, 1.09, 2.8, 4.6, 5.9], "RPBE": [0.37, 1.1, 2.7, 4.5, 5.9], "bonds_at_the_saddle": "C–H 1.61 Å", "log10_prefactor": 14.2}, {"step": "(Cp)* + H* → CpH*", "rev-vdW-DF2": [0.63, 0.9, 3.4, 5.1, 6.3], "r²SCAN+rVV10": [0.73, 0.96, 2.8, 4.7, 5.9], "optB88-vdW": [0.55, 0.93, 3.2, 4.9, 6.2], "RPBE": [0.53, 0.89, 3.6, 5.3, 6.4], "bonds_at_the_saddle": "C–H 1.48 Å", "log10_prefactor": 13.1}, {"step": "CpH* → CpH(g)", "rev-vdW-DF2": [2.29, 2.29, -6.0, -1.8, 1.1], "r²SCAN+rVV10": [2.66, 2.66, -9.9, -5.1, -1.7], "optB88-vdW": [2.19, 2.19, -4.9, -1.0, 1.8], "RPBE": [0.8, 0.8, 9.9, 11.3, 12.2], "log10_prefactor": 18.3}, {"step": "2 C* → C2*", "times": "1/2", "rev-vdW-DF2": [0.73, 1.74, -5.2, -2.0, 0.2], "r²SCAN+rVV10": [0.9, 1.87, -6.6, -3.1, -0.7], "optB88-vdW": [0.69, 1.71, -4.9, -1.7, 0.5], "RPBE": [0.64, 1.68, -4.6, -1.5, 0.7], "bonds_at_the_saddle": "C–C 2.29 Å", "log10_prefactor": 13.3}, {"step": "Rh* → Rh(s)", "reaction_energy_eV": {"rev-vdW-DF2": -1.55, "r²SCAN+rVV10": -1.62, "optB88-vdW": -1.47, "RPBE": -1.36}}]}, {"dose": "CH3CH2OH", "sum": "1/4 CH3CH2OH(g) + C2* → 1/4 CH2CO(g) + 1/2 CCHCHC*", "steps": [{"step": "CH3CH2OH(g) → CH3CH2OH*", "times": "1/4", "rev-vdW-DF2": [-0.75, 0.0, 5.1, 5.0, 5.0], "r²SCAN+rVV10": [-0.95, 0.0, 5.1, 5.0, 5.0], "optB88-vdW": [-0.81, 0.0, 5.1, 5.0, 5.0], "RPBE": [0.05, 0.05, 0.6, 0.9, 1.2]}, {"step": "CH3CH2OH* → CH3CHOH* + H*", "times": "1/4", "rev-vdW-DF2": [-0.14, 0.68, 7.4, 8.4, 9.1], "r²SCAN+rVV10": [-0.23, 0.71, 7.0, 8.1, 8.8], "optB88-vdW": [-0.05, 0.77, 6.4, 7.6, 8.4], "RPBE": [0.11, 0.73, 6.8, 7.9, 8.7], "bonds_at_the_saddle": "C–H 1.54 Å", "log10_prefactor": 14.3}, {"step": "CH3CHOH* → CH3COH* + H*", "times": "1/4", "rev-vdW-DF2": [-0.32, 0.36, 10.2, 10.6, 11.0], "r²SCAN+rVV10": [-0.33, 0.31, 10.7, 11.1, 11.3], "optB88-vdW": [-0.25, 0.47, 9.0, 9.7, 10.2], "RPBE": [-0.41, 0.5, 8.7, 9.5, 10.0], "bonds_at_the_saddle": "C–H 1.49 Å", "log10_prefactor": 13.9}, {"step": "CH3COH* → CH3CO* + H*", "times": "1/4", "rev-vdW-DF2": [-0.59, 0.46, 10.0, 10.5, 10.9], "r²SCAN+rVV10": [-0.71, 0.5, 9.6, 10.2, 10.7], "optB88-vdW": [-0.57, 0.49, 9.7, 10.3, 10.7], "RPBE": [-0.47, 0.53, 9.3, 9.9, 10.5], "bonds_at_the_saddle": "O–H 1.40 Å", "log10_prefactor": 14.6}, {"step": "CH3CO* → CH2CO* + H*", "times": "1/4", "rev-vdW-DF2": [0.13, 0.73, 5.7, 6.8, 7.6], "r²SCAN+rVV10": [0.04, 0.68, 6.3, 7.3, 8.0], "optB88-vdW": [0.26, 0.86, 4.3, 5.6, 6.6], "RPBE": [0.43, 1.0, 2.9, 4.5, 5.6], "bonds_at_the_saddle": "C–H 1.52 Å", "log10_prefactor": 13.2}, {"step": "CH2CO* → CH2CO(g)", "times": "1/4", "rev-vdW-DF2": [1.78, 1.78, -0.5, 2.7, 4.9], "r²SCAN+rVV10": [2.08, 2.08, -3.7, 0.0, 2.6], "optB88-vdW": [1.71, 1.71, 0.2, 3.3, 5.4], "RPBE": [0.81, 0.81, 9.8, 11.2, 12.1], "log10_prefactor": 18.3}, {"step": "C2* + H* → CHC*", "times": "1/2", "rev-vdW-DF2": [-0.56, 0.76, 5.5, 6.9, 7.9], "r²SCAN+rVV10": [-0.49, 0.82, 4.8, 6.4, 7.4], "optB88-vdW": [-0.6, 0.76, 5.5, 6.9, 7.9], "RPBE": [-0.59, 0.76, 5.5, 6.9, 7.9], "bonds_at_the_saddle": "C–H 1.63 Å", "log10_prefactor": 13.6}, {"step": "C2* → 2 C*", "times": "1/2", "rev-vdW-DF2": [-0.73, 1.01, 2.3, 4.2, 5.5], "r²SCAN+rVV10": [-0.9, 0.97, 2.8, 4.5, 5.8], "optB88-vdW": [-0.69, 1.02, 2.2, 4.1, 5.4], "RPBE": [-0.64, 1.04, 2.0, 3.9, 5.2], "bonds_at_the_saddle": "C–C 2.29 Å", "log10_prefactor": 13.0}, {"step": "C* + H* → CH*", "times": "1/2", "rev-vdW-DF2": [-0.28, 0.74, 5.5, 6.9, 7.8], "r²SCAN+rVV10": [-0.17, 0.82, 4.7, 6.2, 7.3], "optB88-vdW": [-0.35, 0.74, 5.5, 6.9, 7.9], "RPBE": [-0.37, 0.73, 5.6, 7.0, 8.0], "bonds_at_the_saddle": "C–H 1.61 Å", "log10_prefactor": 13.4}, {"step": "CHC* + CH* → CHCHC*", "times": "1/2", "rev-vdW-DF2": [0.07, 1.21, 0.1, 2.3, 3.9], "r²SCAN+rVV10": [0.16, 1.35, -1.4, 1.2, 2.9], "optB88-vdW": [0.0, 1.17, 0.5, 2.7, 4.2], "RPBE": [0.01, 1.19, 0.3, 2.5, 4.1], "bonds_at_the_saddle": "C–C 2.00 Å", "log10_prefactor": 13.0}, {"step": "CHCHC* + C* → CCHCHC*", "times": "1/2", "rev-vdW-DF2": [-0.54, 0.99, 2.3, 4.2, 5.5], "r²SCAN+rVV10": [-0.39, 1.15, 0.7, 2.8, 4.3], "optB88-vdW": [-0.56, 1.0, 2.2, 4.1, 5.4], "RPBE": [-0.59, 0.99, 2.4, 4.2, 5.5], "bonds_at_the_saddle": "C–C 2.08 Å", "log10_prefactor": 12.9}]}]}, "competing_reactions": {"fastest_steps_of_each_reactant_and_ligand": {"Rh(CH2CHCHCH2)(Cp)*": [{"step": "Rh(CH2CHCHCH2)(Cp)* → Rh(CH2CHCHCH2)* + (Cp)*", "values": "as above"}, {"step": "Rh(CH2CHCHCH2)(Cp)* → Rh(cyclo[CCHCHCHCH])(CH2CHCHCH2)* + H*", "rev-vdW-DF2": [-0.86, 0.54, 8.0, 8.8, 9.4], "r²SCAN+rVV10": [-1.03, 0.54, 7.9, 8.8, 9.3], "optB88-vdW": [-0.76, 0.58, 7.6, 8.4, 9.1], "RPBE": [-0.59, 0.69, 6.4, 7.4, 8.2], "bonds_at_the_saddle": "C–H 1.60 Å", "log10_prefactor": 13.5}, {"step": "Rh(CH2CHCHCH2)(Cp)* → Rh(CH2CHCHCH)(Cp)* + H*", "note": "Its top is the highest of several saddles.", "rev-vdW-DF2": [-0.66, 0.63, 7.7, 8.6, 9.2], "r²SCAN+rVV10": [-0.72, 0.57, 8.3, 9.0, 9.6], "optB88-vdW": [-0.61, 0.76, 6.3, 7.4, 8.1], "RPBE": [-0.7, 0.95, 4.3, 5.7, 6.7], "bonds_at_the_saddle": "C–H 1.59 Å", "log10_prefactor": 14.1}, {"step": "Rh(CH2CHCHCH2)(Cp)* → Rh(CH2CHCHCH2)Cp(g)", "rev-vdW-DF2": [2.83, 2.83, -12.5, -7.3, -3.7], "r²SCAN+rVV10": [3.29, 3.29, -17.4, -11.3, -7.1], "optB88-vdW": [2.8, 2.8, -12.2, -7.0, -3.4], "RPBE": [0.57, 0.57, 11.6, 12.6, 13.1], "log10_prefactor": 17.6}], "CH3CH2OH*": [{"step": "CH3CH2OH* → CH3CH2OH(g)", "rev-vdW-DF2": [0.75, 0.75, 8.9, 10.1, 11.0], "r²SCAN+rVV10": [0.95, 0.95, 6.8, 8.4, 9.5], "optB88-vdW": [0.81, 0.81, 8.3, 9.6, 10.5], "RPBE": [-0.05, 0.0, 13.0, 13.1, 13.1], "log10_prefactor": 16.8}, {"step": "CH3CH2OH* → CH3CHOH* + H*", "values": "as above"}, {"step": "CH3CH2OH* → CH3CH2O* + H*", "rev-vdW-DF2": [-0.24, 0.8, 6.5, 7.6, 8.4], "r²SCAN+rVV10": [-0.34, 0.84, 6.0, 7.2, 8.0], "optB88-vdW": [-0.19, 0.85, 6.0, 7.2, 8.0], "RPBE": [-0.02, 0.95, 4.9, 6.2, 7.2], "bonds_at_the_saddle": "O–H 1.54 Å", "log10_prefactor": 14.6}], "CH2CHCHCH2*": [{"step": "CH2CHCHCH2* → CH2CHCCH2* + H*", "rev-vdW-DF2": [-0.04, 0.43, 9.8, 10.3, 10.7], "r²SCAN+rVV10": [-0.06, 0.43, 9.8, 10.3, 10.7], "optB88-vdW": [0.06, 0.53, 8.7, 9.5, 10.0], "RPBE": [0.1, 0.58, 8.2, 9.0, 9.6], "bonds_at_the_saddle": "C–H 1.61 Å", "log10_prefactor": 14.1}, {"step": "CH2CHCHCH2* → CH2CHCHCH* + H*", "rev-vdW-DF2": [-0.11, 0.5, 8.8, 9.5, 10.0], "r²SCAN+rVV10": [-0.14, 0.5, 8.7, 9.4, 9.9], "optB88-vdW": [-0.01, 0.6, 7.7, 8.6, 9.2], "RPBE": [0.05, 0.65, 7.2, 8.1, 8.8], "bonds_at_the_saddle": "C–H 1.59 Å", "log10_prefactor": 13.8}, {"step": "CH2CHCHCH2* → CH2CHCHCH2(g)", "values": "as above"}], "(Cp)*": [{"step": "(Cp)* → cyclo[CCHCHCHCH]* + H*", "rev-vdW-DF2": [0.69, 1.13, 2.8, 4.7, 6.0], "r²SCAN+rVV10": [0.66, 1.16, 2.6, 4.5, 5.9], "optB88-vdW": [0.74, 1.19, 2.3, 4.2, 5.6], "RPBE": [0.74, 1.19, 2.3, 4.2, 5.6], "bonds_at_the_saddle": "C–H 1.71 Å", "log10_prefactor": 14.7}, {"step": "(Cp)* → CHCHCHCHCH*", "rev-vdW-DF2": [0.36, 1.14, 1.6, 3.6, 5.0], "r²SCAN+rVV10": [0.31, 1.17, 1.3, 3.3, 4.8], "optB88-vdW": [0.44, 1.2, 0.9, 3.0, 4.5], "RPBE": [0.47, 1.23, 0.6, 2.8, 4.3], "bonds_at_the_saddle": "C–C 1.99 Å", "log10_prefactor": 13.6}]}, "the_precursor_alone": {"about": "One dose and purge of the precursor on the clean face at 400 °C, in rev-vdW-DF2's simulation.", "gases_given_off_less_taken_up_per_nm2": {"H2(g)": 5.2, "Rh(CH2CHCHCH2)Cp(g)": -1.8, "CpH(g)": 0.04, "CH2CHCHCH2(g)": 0.021}, "left_on_each_nm2": {"CCHCHCHC*": 1.8, "CCHCHC*": 1.7}, "one_of_its_routes": "Rh(CH2CHCHCH2)Cp(g) → Rh(s) + CCHCHCHC* + CCHCHC* + 3 H2(g)", "steps": [{"step": "Rh(CH2CHCHCH2)Cp(g) → Rh(CH2CHCHCH2)(Cp)*", "values": "as above"}, {"step": "Rh(CH2CHCHCH2)(Cp)* → Rh(CH2CHCHCH2)* + (Cp)*", "values": "as above"}, {"step": "(Cp)* → CHCHCHCHCH*", "values": "as above"}, {"step": "Rh(CH2CHCHCH2)* → Rh(CH2CHCHCH)* + H*", "rev-vdW-DF2": [-0.21, 0.44, 9.5, 10.0, 10.4], "r²SCAN+rVV10": [-0.3, 0.39, 10.0, 10.5, 10.8], "optB88-vdW": [-0.1, 0.59, 7.9, 8.7, 9.3], "RPBE": [0.11, 0.63, 7.4, 8.3, 8.9], "bonds_at_the_saddle": "C–H 1.60 Å", "log10_prefactor": 13.9}, {"step": "Rh(CH2CHCHCH)* → Rh* + CH2CHCHCH*", "rev-vdW-DF2": [0.23, 0.53, 7.6, 8.6, 9.2], "r²SCAN+rVV10": [0.28, 0.53, 7.5, 8.5, 9.2], "optB88-vdW": [0.24, 0.55, 7.3, 8.3, 9.0], "RPBE": [0.22, 0.6, 6.8, 7.9, 8.6], "bonds_at_the_saddle": "Rh–C 2.73 Å", "log10_prefactor": 13.2}, {"step": "CHCHCHCHCH* → CHCHCHCHC* + H*", "rev-vdW-DF2": [-0.25, 0.33, 10.6, 11.1, 11.4], "r²SCAN+rVV10": [-0.31, 0.31, 10.8, 11.2, 11.5], "optB88-vdW": [-0.2, 0.38, 10.0, 10.6, 11.0], "RPBE": [-0.22, 0.37, 10.2, 10.7, 11.1], "bonds_at_the_saddle": "C–H 1.57 Å", "log10_prefactor": 13.9}, {"step": "CHCHCHCHC* → CCHCHCHC* + H*", "rev-vdW-DF2": [-0.23, 0.39, 10.6, 11.1, 11.6], "r²SCAN+rVV10": [-0.3, 0.35, 11.0, 11.5, 11.9], "optB88-vdW": [-0.21, 0.42, 10.2, 10.8, 11.3], "RPBE": [-0.27, 0.37, 10.8, 11.3, 11.7], "bonds_at_the_saddle": "C–H 1.50 Å", "log10_prefactor": 14.5}, {"step": "CH2CHCHCH* → CH2CHCHC* + H*", "rev-vdW-DF2": [-0.17, 0.39, 10.1, 10.7, 11.1], "r²SCAN+rVV10": [-0.27, 0.33, 10.7, 11.2, 11.5], "optB88-vdW": [-0.09, 0.47, 9.2, 9.9, 10.4], "RPBE": [-0.13, 0.43, 9.6, 10.2, 10.7], "bonds_at_the_saddle": "C–H 1.56 Å", "log10_prefactor": 14.1}, {"step": "CH2CHCHC* → CHCHCHC* + H*", "rev-vdW-DF2": [-0.03, 0.61, 7.8, 8.7, 9.3], "r²SCAN+rVV10": [-0.11, 0.59, 8.1, 8.9, 9.5], "optB88-vdW": [0.13, 0.73, 6.5, 7.6, 8.4], "RPBE": [0.15, 0.76, 6.3, 7.4, 8.2], "bonds_at_the_saddle": "C–H 1.62 Å", "log10_prefactor": 14.1}, {"step": "CHCHCHC* → CCHCHC* + H*", "rev-vdW-DF2": [-0.25, 0.33, 10.8, 11.2, 11.5], "r²SCAN+rVV10": [-0.31, 0.3, 11.0, 11.4, 11.7], "optB88-vdW": [-0.21, 0.38, 10.2, 10.7, 11.1], "RPBE": [-0.23, 0.36, 10.4, 10.9, 11.3], "bonds_at_the_saddle": "C–H 1.57 Å", "log10_prefactor": 14.1}, {"step": "2 H* → H2*, with no saddle by assumption", "times": "3", "note": "Many starts of H2* fell apart as they relaxed on the learned potential PET-MAD, so the simulation lets it split and rejoin with no saddle, beside any path that has one. DFT didn't test that.", "reaction_energy_eV": {"rev-vdW-DF2": 0.57, "r²SCAN+rVV10": 0.62, "optB88-vdW": 0.53, "RPBE": 0.53}}, {"step": "H2* → H2(g)", "times": "3", "rev-vdW-DF2": [0.47, 0.47, 9.4, 10.2, 10.7], "r²SCAN+rVV10": [0.65, 0.65, 7.4, 8.6, 9.3], "optB88-vdW": [0.39, 0.39, 10.3, 10.9, 11.3], "RPBE": [0.22, 0.22, 12.0, 12.3, 12.6], "log10_prefactor": 14.3}, {"step": "Rh* → Rh(s)", "values": "as above"}]}, "by_thermodynamics": {"about": "Each reactant's most favourable overall reaction by itself or with the film, whatever its rate, among the calculated solids and this network's gases, by rev-vdW-DF2's free energy at 300 °C.", "Rh(CH2CHCHCH2)Cp": {"reaction": "Rh(CH2CHCHCH2)Cp(g) → Rh(s) + 25/4 C(s) + 11/4 CH4(g)", "electronic energy, and free energy at 200, 300 and 400 °C with each gas at 1 bar, in eV": {"rev-vdW-DF2": [-4.74, -5.7, -5.88, -6.05], "r²SCAN+rVV10": [-4.87, -5.83, -6.01, -6.18], "optB88-vdW": [-4.88, -5.84, -6.02, -6.19], "RPBE": [-3.77, -4.73, -4.91, -5.08]}, "agreement": "The functionals agree on the sign at 300 °C, where they differ by up to 1.11 eV, or 19% of its mean size."}, "CH3CH2OH": {"reaction": "CH3CH2OH(g) → 1/2 CO2(g) + 3/2 CH4(g)", "electronic energy, and free energy at 200, 300 and 400 °C with each gas at 1 bar, in eV": {"rev-vdW-DF2": [-0.68, -1.36, -1.48, -1.6], "r²SCAN+rVV10": [-0.68, -1.36, -1.48, -1.6], "optB88-vdW": [-0.71, -1.4, -1.52, -1.63], "RPBE": [-0.92, -1.61, -1.72, -1.84]}, "agreement": "The functionals agree on the sign at 300 °C, where they differ by up to 0.24 eV, or 15% of its mean size."}}, "decomposition_in_the_gas": {"method": "Single points in Gaussian bases in our DFT code, on PBE0-D3(BJ) structures, for the single steps that a search with the learned potential OrbMol-v2 found likeliest. Saddles have transition-state theory's rates, and bonds that break without one a ceiling, from rejoining at every collision. The rates are for 10 Pa of the vapour in 100 Pa of N2, and are forward ones alone, so less is lost where the products rejoin. Surfaces, chains and routes of several steps aren't counted, and can be far faster. Against 5 measured rates of silanes' and aluminium alkyls' eliminations at high pressure, the rates were off by a mean factor of 18.1 in ωB97M-V, 19.8 in PBE0-D3(BJ) and 86.0 in r²SCAN-D4. As free-energy barriers, in ωB97M-V, 8 differences between them of over 0.2 eV (0.68 on average) were 29% off, and 100% had the right sign. So ωB97M-V missed our pass mark (tenfold, with differences under 50% off and 85% right in sign). No transition metal's rate was checked, nor the slowing at low pressure. These rates aren't in the simulation.", "Rh(CH2CHCHCH2)Cp": {"fastest_at_400_°C": "Rh(CH2CHCHCH2)Cp → RhCp + CH2CHCHCH2", "doubts": ["Some of these results are doubtful; see the notes after them."], "log10 of a ceiling on the calculated channels' forward rate per second at 200, 300 and 400 °C": {"ωB97M-V": [-13.3, -7.4, -3.3], "PBE0-D3(BJ)": [-15.5, -9.2, -4.9], "r²SCAN-D4": [-17.8, -11.2, -6.5], "ωB97M(2)": [-20.0, -13.0, -8.1], "CCSD(T)": [-18.4, -11.7, -6.9]}, "notes_on_the_results": {"doubts": ["The fastest channel, Rh(CH2CHCHCH2)Cp → RhCp + CH2CHCHCH2, needs a change of spin, so its real rate may be lower by many powers of ten.", "ωB97M-V's energy of Rh(CH2CHCHCH2)Cp → RhCp + CH2CHCHCH2 is 47 kJ/mol below CCSD(T)'s 361 (both electronic), so the main value is unsure."]}}, "CH3CH2OH": {"fastest_at_400_°C": "CH3CH2OH → C2H4 + H2O", "log10 of the calculated channels' forward rate per second at 200, 300 and 400 °C": {"ωB97M-V": [-16.4, -11.2, -7.5], "PBE0-D3(BJ)": [-16.1, -10.9, -7.2], "r²SCAN-D4": [-14.7, -9.7, -6.2], "ωB97M(2)": [-16.9, -11.6, -7.8], "CCSD(T)": [-17.1, -11.8, -7.9]}}}}, "simulated_growth": {"about": "Simulated every 25 °C. Growth is the metal's atoms a nm² in the last cycle, and counts from 0.15. It's unlimited, as in chemical vapour deposition, if it's over 30 or if a dose of the precursor by itself still deposits over a quarter as much after 200 to 1,900 s of it, on the shared steps, which lack any traps or routes that this cycle's add. That deposit may then still be changing, by tenfold or more. What one reactant deposits otherwise is named at about that share, and etching is a net loss of the metal. Such rates assume an endless supply of gas. Self-limited growth needn't be saturated, since the cycle may clear the residues that stop a reactant by itself. A window is where growth is self-limited, the metal's share of the deposit is within 9 at.% of the film's, the precursor doesn't go on depositing with its residues, and no foreign solid is named. One is named only if it's favoured at the end of every dose (in unlimited growth, of the precursor's), among the elements and the incomplete set of compounds, nearly all binary, that were calculated. The face also has to hold over one atom a nm² of each of its foreign elements, even if only in whole ligands, so a solid may be favoured within a window too. Of several, the one that gains most for each of its atoms is named, though another may be more stable. All four functionals put every checked deposition from a halide, a carbonyl or RuO4 too far uphill, by about half of its enthalpy's mean size, so a lack of growth, or etching, may be false even where they agree.", "doubt": "As the precursor lands, a ligand already lets go of much of its hold on the metal, so its binding includes that, and its first barriers aren't those of the whole molecule. Whether a search finds such a form is partly chance, and can make similar precursors' binding differ by over 2 eV. The precursor's carbon has no sink in the model's main runs, so any that stays shuts the face, and limits the growth by assumption. A lack of deposition by the precursor alone, or a window's upper end, is therefore no sign that it's stable. In the other limit, if its carbon can also become graphite with no barrier, which may be too easy, the precursor alone first goes on depositing at 450 °C in rev-vdW-DF2. Only bare C atoms and chains become graphite, so any other fragments can jam the face, and delay that by over 100 K.", "rev-vdW-DF2": {"outcomes": {"50 to 500 °C": "no growth of Rh, with solid C favoured", "525 to 650 °C": "unlimited growth, with solid C favoured"}, "°C": [100, 150, 200, 250, 300, 350, 400], "Rh in a cycle": [0, 0, 0, 0, 0, 0, 0.0075], "Rh from the precursor alone, with no sink for its carbon": [0, 0, 0, 0, 0, 0, 0.0073], "Rh from the precursor alone, if its residues can form solids, and its carbon graphite, with no barrier": [0, 0, 0, 0, 0.0086, 0, 0], "C left in broken ligands by its first dose": [12, 13, 14, 15, 15, 16, 16], "at_400_°C_where_the_cycles_give_no_growth": {"left_on_each_nm2": {"CCHCHCHC*": 3.6, "CCHCHC*": 0.33}, "most_limiting_step": "C2H2* → C2H2(g), in the dose and purge of Rh(CH2CHCHCH2)Cp. Its barrier on the bare face is 2.86 eV. Made ten times faster both ways, it raises the growth a few cycles later from 0.0073 to 0.017, the most of 23 tried that pile up no residue. Over the last 20 of 200 more cycles the mean growth is 0.014 with that haste, and 0.0047 without."}}, "r²SCAN+rVV10": {"outcomes": {"50 to 525 °C": "no growth of Rh, with solid C favoured", "550 to 650 °C": "unlimited growth, with solid C favoured"}, "°C": [100, 150, 200, 250, 300, 350, 400], "Rh in a cycle": [0, 0, 0, 0, 0, 0, 0], "Rh from the precursor alone, with no sink for its carbon": [0, 0, 0, 0, 0, 0, 0], "Rh from the precursor alone, if its residues can form solids, and its carbon graphite, with no barrier": [0, 0, 0, 0, 0.011, 0, 0], "C left in broken ligands by its first dose": [15, 15, 15, 16, 17, 17, 18], "at_400_°C_where_the_cycles_give_no_growth": {"left_on_each_nm2": {"CCHCHCHC*": 3.8, "CCHCHC*": 0.21}, "most_limiting_step": "The face is still slowly filling with C, of which the doses remove less than they bring."}}, "optB88-vdW": {"outcomes": {"50 to 475 °C": "no growth of Rh, with solid C favoured", "500 to 650 °C": "unlimited growth, with solid C favoured"}, "°C": [100, 150, 200, 250, 300, 350, 400], "Rh in a cycle": [0, 0, 0, 0, 0, 0.0056, 0.014], "Rh from the precursor alone, with no sink for its carbon": [0.015, 0, 0, 0, 0, 0, 0.0091], "Rh from the precursor alone, if its residues can form solids, and its carbon graphite, with no barrier": [0.015, 0, 0, 0, 0.0079, 0, 0], "still_changing_in_the_last_cycle": "100 °C", "C left in broken ligands by its first dose": [7.2, 12, 13, 14, 14, 14, 14], "at_400_°C_where_the_cycles_give_no_growth": {"left_on_each_nm2": {"CCHCHCHC*": 3.6, "CCHCHC*": 0.3, "C2*": 0.086}, "most_limiting_step": "C2H2* → C2H2(g), in the dose and purge of CH3CH2OH. Its barrier on the bare face is 2.71 eV. Made ten times faster both ways, it raises the growth a few cycles later from 0.014 to 0.031, the most of 30 tried that pile up no residue. Over the last 20 of 200 more cycles the mean growth is 0.033 with that haste, and 0.013 without."}}, "RPBE": {"outcomes": {"50 to 650 °C": "no growth of Rh, with solid C favoured"}, "°C": [100, 150, 200, 250, 300, 350, 400], "Rh in a cycle": [0, 0, 0, 0, 0, 0, 0], "Rh from the precursor alone, with no sink for its carbon": [0, 0, 0, 0, 0, 0, 0], "Rh from the precursor alone, if its residues can form solids, and its carbon graphite, with no barrier": [0, 0, 0, 0.0086, 0, 0.059, 1.7], "C left in broken ligands by its first dose": [4.3, 8.5, 9.8, 11, 10, 8.9, 7.5], "at_400_°C_where_the_cycles_give_no_growth": {"left_on_each_nm2": {"C*": 3.2, "C2*": 1.2}, "most_limiting_step": "Rh(CH2CHCHCH2)(Cp)* → Rh(cyclo[CCHCHCHCH])(CH2CHCHCH2)* + H*, in the dose and purge of Rh(CH2CHCHCH2)Cp. Its barrier on the bare face is 0.69 eV. Made ten times faster both ways, it raises the growth a few cycles later from 0.00025 to 0.00073, the most of 28 tried that pile up no residue. Over the last 20 of 200 more cycles the mean growth is 0.00076 with that haste, and 0.00025 without."}}, "rev-vdW-DF2, if every adsorbate crowds every other": {"50 to 500 °C": "no growth of Rh, with solid C favoured", "525 to 650 °C": "unlimited growth, with solid C favoured"}}, "one_simulated_cycle": {"about": "Cycle 100 of rev-vdW-DF2's simulation at 400 °C, on each nm². Only the largest amounts are given.", "doses": [{"dose": "Rh(CH2CHCHCH2)Cp", "gases_given_off_less_taken_up": {"C2H2(g)": 0.017, "Rh(CH2CHCHCH2)Cp(g)": -0.0075, "H2(g)": 0.0063}, "left_after_its_purge": {"CCHCHCHC*": 3.6, "CCHCHC*": 0.34}}, {"dose": "CH3CH2OH", "gases_given_off_less_taken_up": {"C2H2(g)": 0.013}, "left_after_its_purge": {"CCHCHCHC*": 3.6, "CCHCHC*": 0.33}}], "atoms_still_piling_up_in_each_cycle": {"C": 0.0073, "H": 0.0063}}, "simulated_window_up_to_400_°C": {"rev-vdW-DF2": "none", "r²SCAN+rVV10": "none", "optB88-vdW": "none", "RPBE": "none", "agreement": "No functional has one.", "rev-vdW-DF2, if every adsorbate crowds every other": "none"}}